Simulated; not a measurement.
{"formula": "Ti5Si3B", "space_group": "P6_3/mcm", "property": "plasma frequency and Fermi velocity", "method": {"name": "r²SCAN", "program": "The DFT code and BoltzTraP2 26.3.1", "known_error": "In our tests on 28 metals, its plasma frequencies missed the measured ones by 13% in the median and were mostly too high, most of all in the magnets Fe and FeSn, at 1.7 and 2.6 times the measured."}, "notes": ["BoltzTraP2 interpolated the bands from 2964 irreducible k-points. The sums over the Fermi surface are at 300 K, without spin–orbit coupling. The plasma frequency is Drude's, unscreened. All electrons are taken to have one mean free path λ, which isn't calculated. Correlations that make electrons heavier are left out."], "structure": {"cell": {"a": 7.519, "c": 5.126}, "sites": [["Ti", "4d", "1/3", "2/3", 0], ["Ti", "6g", 0.2449, 0, 0.25], ["Si", "6g", 0.6012, 0, 0.25], ["B", "2b", 0, 0, 0]], "relaxed_in": "r²SCAN", "starting_structure": "a calculated one from the Open Quantum Materials Database"}, "values": {"plasma_frequency_eV": 2.97, "rms_fermi_velocity_1e5_m_per_s": 2.53, "resistivity_times_mean_free_path_1e-16_ohm_m2": 15.7, "lowest_plasma_frequency_eV": 2.39, "highest_plasma_frequency_eV": 3.88, "resistivity_times_mean_free_path_along_best_axis_1e-16_ohm_m2": 10.2, "resistivity_times_mean_free_path_along_worst_axis_1e-16_ohm_m2": 21.3}, "ground_state": {"method": "r²SCAN", "program": "dft", "energy_above_hull_meV_per_atom": 33, "magnetic_order": "none"}, "notes_on_the_results": {"notes": ["The plasma frequency is 2.39 eV in the ab plane and 3.88 along c, with a root mean square of 2.97. On their own k-mesh, these sums have 0.74 states per eV and atom at the Fermi level.", "The resistivity times λ is 21.3 × 10⁻¹⁶ Ω m² in the ab plane and 10.2 along c, with a harmonic mean of 15.7."]}, "run_times": {"this_property": ["r²SCAN single point with band energies, 13 runs (18 atoms, 216 k-points): from 7 s (bands at 35 k-points) to 45 s (bands at 988 k-points) on 16 vCPUs (AMD EPYC), summing to 6.2 min.", "BoltzTraP2, band interpolation and Boltzmann transport, 6 runs (18 atoms, 8 bands): from 4 s (190 irreducible k-points) to 1.7 min (2,964 irreducible k-points) on 4 vCPUs (AMD EPYC), summing to 2.3 min.", "Together these used 1.8 vCPU-hours."]}}